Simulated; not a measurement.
{"formula": "Sr8MgPt2", "space_group": "C2/m", "property": "orbital make-up of the electronic states", "method": {"name": "r²SCAN, with Löwdin's projections of the states", "program": "our DFT code", "known_error": "In our tests on 61 crystals, our DFT code and VASP agreed within 0.05 eV on a centre and 1 point on a share nine times in ten, but another choice of orbitals often changes a share by 10 to 60% of itself, and typically moves a centre by 0.1 eV, or by 0.3 for an early metal's d and 0.7 for a metal's p."}, "notes": ["Our DFT code projects the states on free atoms' orbitals, made orthogonal by Löwdin's method, and our own script averages over energy, so counts and shares are approximate.", "A shell's centre is the mean energy of the middle 80% of its filled states, over all its element's atoms, and its marks are the means around their 10% and 90% points. Its count includes its share of the bonds, so a formally empty shell has one too.", "Energies are from the Fermi level, and states are counted down to −12 eV. A shell may have gaps between its marks, so its centre is a mean and needn't be a level. Weight in a distant band can pull a mark far out, and the centre too.", "Densities of states are of both spins, and are converged to about 5%, except beside narrow peaks and in dips. Those at the Fermi level are averaged over about 0.1 eV, so beside a steep edge they take in its tail.", "The rest of the states lies in shells that aren't named, such as most elements' outer s, or in no orbital, as between the atoms. Most metals' empty p shells aren't projected on, so their neighbours' counts and shares take in part of that weight.", "The empty d shell of Sr is projected on for the shares, and not for the counts.", "The d shell of Sr is wide enough to take in part of the neighbours' states, so its weight at the Fermi level can be too high.", "These states are calculated without spin–orbit coupling, which would split Pt 5d."], "structure": {"cell": {"a": 9.77, "b": 14.376, "c": 6.244, "beta": 101.67}, "sites": [["Sr", "4g", 0, 0.2524, 0], ["Sr", "4i", 0.3848, 0, 0.2165], ["Sr", "8j", 0.1952, 0.1365, 0.5834], ["Mg", "2a", 0, 0, 0], ["Pt", "4h", 0, 0.3146, 0.5]], "relaxed_in": "r²SCAN", "starting_structure": "a calculated one from the Alexandria database"}, "values": {"filled_shells": {"Pt 5d": {"electrons_per_atom": 9.6, "centre_eV": -2.89, "lower_mark_eV": -3.1, "upper_mark_eV": -2.7}}, "states_at_the_fermi_level_per_eV_per_atom": 0.87, "mean_states_per_eV_per_atom_in_ranges_from_the_fermi_level": {"−1.5 to 0 eV": 0.58, "−0.3 to 0 eV": 0.71, "0 to 0.3 eV": 0.8, "0 to 1.5 eV": 1.08}, "shares_at_the_fermi_level_percent": {"Sr 4d": 71, "Pt 5d": 2, "the rest": 26}, "states_at_the_fermi_level_per_eV_per_atom_of_its_element": {"Sr 4d": 0.85, "Pt 5d": 0.11}}, "ground_state": {"method": "r²SCAN", "program": "our DFT code", "energy_above_hull_meV_per_atom": 87, "magnetic_order": "none"}, "notes_on_the_results": {"notes": ["Within 1.5 eV of the Fermi level the density of states, per eV and atom and averaged over about 0.1 eV, is highest (1.40) at +1.20 eV. Within 1.5 eV of the Fermi level it is lowest (0.35) at −1.00 eV."]}, "run_times": {"this_property": ["Our DFT code, r²SCAN single point with density of states, 2 runs (11 atoms, 150 k-points, 891-point k-mesh for the density of states): 82 to 95 s each on 16 vCPUs (Intel Xeon).", "Of these, the runs added for the analysis of the shells (methods run: r²SCAN) used 22 vCPU-minutes.", "Of these, the runs added for the analysis of the Fermi level (methods run: r²SCAN) used 25 vCPU-minutes.", "A calculation may also rest on runs that weren't added for it."]}}